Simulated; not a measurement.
{"formula": "Ta6Fe7", "space_group": "R-3m", "property": "surface energy and work function", "of": {"face": "(0 0 0 1)", "terminations": ["2 Ta, with Ta at 1.29 Å beneath it as cut", "Ta, with 3 Fe at 1.18 Å beneath it as cut"]}, "method": {"name": "r²SCAN on a slab", "program": "dft", "known_error": "In our r²SCAN tests on four faces of Fe and Ni, work functions were 0.25 to 1.0 eV too low, and Fe's mean surface energy matched measurement; other magnets' are untested."}, "notes": ["The slab was started in the crystal's magnetic order, and no other was tried at the face.", "The surface stress is rough: in our test on one face of a metal, it went from 0.8 to 1.9 N/m with the mesh and the thickness.", "The moments are sizes, for each element's outermost atoms, however deep those lie. Each is within a sphere whose radius is about 0.4 of its atom's shortest bond, so a change in that bond at the face changes the value by that alone.", "The cut breaks 33.8 Ta–Ta (2.58 to 3.12 Å) and 29.0 Ta–Fe (2.82 to 2.88 Å) bonds per nm², for the two new faces together.", "The slab's two sides differ, so its energy and stress are their means, and any pair of numbers is in the order of the terminations.", "The slab is bare and stoichiometric. A learned potential (PET-OMat) chose its cut and starting positions, from which r²SCAN relaxed it, with its middle held. A reconstruction may have been missed, and no other thickness was tried.", "The values leave out spin–orbit coupling.", "The remaining notes are on the crystal's structure and ground state.", "r²SCAN can give a metal moments that are too large, or that the real one lacks, and can choose the wrong order."], "structure": {"cell": {"a": 4.891, "c": 26.875}, "sites": [["Ta", "6c", 0, 0, 0.1678], ["Ta", "6c", 0, 0, 0.3482], ["Ta", "6c", 0, 0, 0.452], ["Fe", "3a", 0, 0, 0], ["Fe", "18h", 0.1674, 0.8326, 0.9254]], "relaxed_in": "r²SCAN", "starting_structure": "a calculated one from the Materials Project", "slab": {"atoms": 26, "thickness_A": 17.9, "surface_cell": {"a": 4.89, "b": 4.89, "gamma": 120.0}}}, "values": {"mean_surface_energy_J_per_m2": 3.05, "work_function_eV": [4.14, 3.47], "mean_tensile_surface_stress_averaged_over_directions_N_per_m": 2.9, "outer_atoms_move_out_from_slab_middle_A": [{"Ta": -0.2}, {"Ta": -0.07}], "moment_within_spheres_of_topmost_atoms_μB": [{"Fe": 2.42}, {"Fe": 2.49}], "their_moment_within_spheres_in_the_crystal_μB": [{"Fe": 2.32}, {"Fe": 2.32}]}, "ground_state": {"method": "r²SCAN", "program": "dft", "energy_above_hull_meV_per_atom": 0, "magnetic_order": "antiferromagnetic"}, "notes_on_the_results": {"notes": ["Another cut of this face gives 2.9 J/m², as the mean of its two sides."]}, "run_times": {"this_property": ["The learned potential PET-OMat, first guess at the structure, which DFT may not use (26 atoms): 10 s on 4 vCPUs (AMD EPYC).", "The learned potential PET-OMat, screening and relaxations of candidate slabs, 3 runs (at most 96 atoms): from 65 s (1 face) to 2.1 min (5 faces) on 16 vCPUs (AMD EPYC), summing to 4.5 min.", "r²SCAN relaxation in a fixed cell, 6 runs (spin-polarised, cell with vacuum): from 66 s (26 atoms, 64 k-points, 5 steps) to 10 min (78 atoms, 16 k-points, 7 steps) on 16 vCPUs (AMD EPYC), summing to 36 min.", "r²SCAN single point, 9 runs (spin-polarised): from 61 s (26 atoms, 144 k-points, cell with vacuum) to 8.9 min (78 atoms, 36 k-points, cell with vacuum) on 16 vCPUs (AMD EPYC), summing to 41 min.", "Together these used 22 vCPU-hours.", "These runs were for 6 cuts of its faces together."]}}